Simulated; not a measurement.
{"series": "H at the O vacancy of amorphous HfO₂ in a stack of amorphous HfO₂ on monolayer MoS₂, by its depth at interface 1, monolayer MoS₂ under amorphous HfO₂", "what_changes": "its depth, and with it the local bonds and strain, which differ from site to site", "about": "These values are gathered from the members' own records, and the series may have further members that aren't given here. A pair of members is compared in the methods that have both. The methods disagree on it if two put it in opposite orders, each by more than any stated margin, and it's otherwise too close to tell if one is within that margin. Signs are counted likewise. A percentage is null where the mean size is within the margin. Agreement between methods doesn't show that they're right.", "quantities": [{"quantity": "the binding energy against the free atoms or radicals, in eV, with the Fermi level at mid-gap in monolayer MoS₂", "methods_and_checks": ["Plane-wave PAW DFT, with waves that fade out about a cutoff of 510 eV and end at 561, the one k-point (¼, ¼, ¼) and 0.01 eV of Gaussian smearing. The meta-GGA r²SCAN and the screened hybrid HSE06 each relaxed all the atoms, at a fixed lattice. In this stack r²SCAN has rVV10 and HSE06 has D3(BJ), and the others have no dispersion. In the model that corrects for periodic images, the sheet has its bulk crystal's permittivities over one layer's spacing, and a further 0.6 Å of vacuum, with smoothed edges, parts it from the insulator on each side. That width was fitted to the far atoms' potentials in 58 charged states of such stacks with glasses, and in five with h-BN. The learned potential PET-MAD proposed the forms. Each defect is in its lowest held charge, and a group such as OH is whole unless a note says otherwise. A layer's band edges are calculated apart, in the same functional on a k-mesh, and lined up by the potential at its inner atoms. They are the bulk material's, and lack a thin layer's confinement, though a monolayer's are those of the lone sheet. A crystal's have r²SCAN's shift from spin–orbit coupling, which nothing else has, and a glass's lie in the tails of its bands. Against 10 measured activation energies of H₂'s reaction with dangling bonds and of the H's loss, with zero-point terms, HSE06 was 0.35 eV off on average (16% of their size). That missed our marks, but beat predicting no change between like cases. The others' mean misses were: HISS 0.36 eV (17%), r²SCAN 0.39 eV (18%). At the Si and Ge of a channel, its barriers counted from H₂ in the gas were on average 0.33 eV too low (21%), and its energies to free an H atom 0.48 eV too high (18%). Some of the measured barriers count from H₂ dissolved in the oxide, which could move that first error by 0.1 eV (6%) either way. Those are all in Si, SiGe, SiC or SiO₂, and no other material's, passivant's or step's energy was checked. r²SCAN's anharmonic X–H stretches were on average 2.6% from 12 measured ones, some of them on free surfaces. That failed our check, as it did no better between like cases than predicting no change. Against 10 measured levels of dangling bonds at Si and SiC under SiO₂, HSE06 was 0.58 eV off on average (28% of the gap). That failed our check, as it did no better between like cases than predicting no change. On Si its +1/0 levels were on average 0.31 eV too low (28%), and its 0/−1 levels 0.13 eV too high (12%). On SiC those of a C adatom over a second-layer C, which may not be the measured centre, were 2.01 eV too high (62%). Against 46 measured levels of main-group defects in bulk crystals, placed in the middle of such stacks' channels, HSE06 gave a value for 43, and was 0.13 eV off on average (7% of the gap). That missed our marks, but beat predicting no change between like cases. Against 24 measured levels of transition metals placed likewise, HSE06 was 0.18 eV off on average (13% of the gap). That passed our check. Against 9 measured levels in insulators, which are less surely assigned, HSE06 gave a value for 7, and was 0.54 eV off on average (8% of the insulator's calculated gap), mostly too low. That missed our marks, but beat predicting no change between like cases. Against 36 measured valence offsets at insulators, HSE06 was 0.73 eV off on average (36% of their size), mostly too low. That missed our marks, but beat predicting no change between like cases. HSE06's isotropic hyperfine couplings were a median of 22% from 9 measured ones. That missed our marks, but beat predicting no change between like cases."], "members": [{"member": "at a depth of 1.1 Å (O160, which was bonded to two Hf)", "note": "At mid-gap HSE06 has the charge +2 when bare, and +3 with the passivant. In HSE06's charge +3 the passivant has left the vacancy's neighbours, and bonds only to O99. The vacancy has itself moved or spread, so that charge's energies and levels include a rearrangement, which the bare defect's may lack. In HSE06's charge +2 the passivant has left the vacancy's neighbours, and bonds only to S2. The stack's own S2 lies within 1.2 Å of the vacant site, so that charge's energies and levels aren't those of an open vacancy. In HSE06's charge 0 the passivant has left the vacancy's neighbours, and bonds only to S2. The stack's own S2 lies within 1.2 Å of the vacant site, so that charge's energies and levels aren't those of an open vacancy. Bare: In HSE06's charge +2 every held start rebonded, so that the defect left the site at which it was made, or spread into the glass. A level to a charge that stayed includes that rearrangement, which needn't be undone when the carrier returns. Bare: In HSE06's charge 0 a neighbouring S has moved into the vacant site and left its own, which makes another defect. So a level between such a charge and another joins two different defects. Bare: In HSE06's charge 0 the whole sheet has slid along the film, as only so small a cell allows. That is in its energy. With the passivant: In HSE06 these atoms have left their sites in the clean stack, by up to 3.4 Å: in charge +3, O95; in charge +2 and 0, S2; in charge −1, −2 and −3, H199 and S2. The energies and levels of such a charge include that rearrangement. With the passivant: In HSE06's charge +2, 0, −1, −2 and −3 the whole sheet has slid along the film, as only so small a cell allows. That is in its energy.", "HSE06": 3.58, "HISS": 3.64, "r²SCAN": 3.39}, {"member": "at a depth of 2.1 Å (O124, which was bonded to three Hf)", "note": "At mid-gap HSE06 has the charge +2 when bare, and +3 with the passivant. In HSE06's charge +3 the passivant has left the vacancy's neighbours, and bonds only to O160. That charge's energies and levels are those of the open vacancy with the passivant beside it. Bare: In charge +2 the atoms ended in different forms in HSE06 and r²SCAN, so part of their difference is one of structure. With the passivant: In HSE06's charge +3 the stack has rebonded well beyond the defect, and an atom over 5 Å away has moved by over 1 Å. Its energy and levels include that rearrangement."}, {"member": "at a depth of 3.1 Å (O166, which was bonded to three Hf)", "note": "At mid-gap HSE06 has the charge +2 when bare, and +3 with the passivant. In HSE06's charge +3 the passivant has left the vacancy's neighbours, and bonds only to O95. The vacancy has itself moved or spread, so that charge's energies and levels include a rearrangement, which the bare defect's may lack. In HSE06's charge +2 the passivant has left the vacancy's neighbours, and bonds only to O99. That charge's energies and levels are those of the open vacancy with the passivant beside it. With the passivant: In r²SCAN charge +3 lies 0.69 eV lower, by its relaxation alone, once the defect has moved to a site nearby, which isn't counted here. With the passivant: In HSE06 these atoms have left their sites in the clean stack, by up to 1.8 Å: in charge +3, O129. The energies and levels of such a charge include that rearrangement.", "HSE06": 3.99, "HISS": 4.07, "r²SCAN": 3.79}, {"member": "at a depth of 6.1 Å (O159, which was bonded to three Hf)", "note": "At mid-gap HSE06 has the charge +2 when bare, and +3 with the passivant. Bare: In HSE06's charge +2 the atoms that have moved or rebonded reach nearly or right across the cell, so that form may need its own periodic images. In HSE06's charge +3 the passivant has left the vacancy's neighbours, and bonds only to O95. The vacancy has itself moved or spread, so that charge's energies and levels include a rearrangement, which the bare defect's may lack. Bare: In charge +2 the atoms ended in different forms in HSE06 and r²SCAN, so part of their difference is one of structure. Bare: In HSE06's charge +2 the stack has rebonded well beyond the defect, and an atom over 5 Å away has moved by over 1 Å. Its energy and levels include that rearrangement. With the passivant: In r²SCAN charge +3 lies 0.58 eV lower, by its relaxation alone, once the defect has moved to a site nearby, which isn't counted here. With the passivant: In HSE06 these atoms have left their sites in the clean stack, by up to 1.9 Å: in charge +3, O168. The energies and levels of such a charge include that rearrangement.", "HSE06": 3.43, "HISS": 3.43, "r²SCAN": 3.38}]}, {"quantity": "the energy that passivation takes up, in eV, with atoms exchanged with their elements and the Fermi level at mid-gap in monolayer MoS₂"}, {"quantity": "the level +3/+2 with the passivant, in eV over the valence edge of monolayer MoS₂", "methods_and_checks": ["Plane-wave PAW DFT, with waves that fade out about a cutoff of 510 eV and end at 561, the one k-point (¼, ¼, ¼) and 0.01 eV of Gaussian smearing. The meta-GGA r²SCAN and the screened hybrid HSE06 each relaxed all the atoms, at a fixed lattice. In this stack r²SCAN has rVV10 and HSE06 has D3(BJ), and the others have no dispersion. In the model that corrects for periodic images, the sheet has its bulk crystal's permittivities over one layer's spacing, and a further 0.6 Å of vacuum, with smoothed edges, parts it from the insulator on each side. That width was fitted to the far atoms' potentials in 58 charged states of such stacks with glasses, and in five with h-BN. The learned potential PET-MAD proposed the forms. Each defect is in its lowest held charge, and a group such as OH is whole unless a note says otherwise. A layer's band edges are calculated apart, in the same functional on a k-mesh, and lined up by the potential at its inner atoms. They are the bulk material's, and lack a thin layer's confinement, though a monolayer's are those of the lone sheet. A crystal's have r²SCAN's shift from spin–orbit coupling, which nothing else has, and a glass's lie in the tails of its bands. Against 10 measured activation energies of H₂'s reaction with dangling bonds and of the H's loss, with zero-point terms, HSE06 was 0.35 eV off on average (16% of their size). That missed our marks, but beat predicting no change between like cases. The others' mean misses were: HISS 0.36 eV (17%), r²SCAN 0.39 eV (18%). At the Si and Ge of a channel, its barriers counted from H₂ in the gas were on average 0.33 eV too low (21%), and its energies to free an H atom 0.48 eV too high (18%). Some of the measured barriers count from H₂ dissolved in the oxide, which could move that first error by 0.1 eV (6%) either way. Those are all in Si, SiGe, SiC or SiO₂, and no other material's, passivant's or step's energy was checked. r²SCAN's anharmonic X–H stretches were on average 2.6% from 12 measured ones, some of them on free surfaces. That failed our check, as it did no better between like cases than predicting no change. Against 10 measured levels of dangling bonds at Si and SiC under SiO₂, HSE06 was 0.58 eV off on average (28% of the gap). That failed our check, as it did no better between like cases than predicting no change. On Si its +1/0 levels were on average 0.31 eV too low (28%), and its 0/−1 levels 0.13 eV too high (12%). On SiC those of a C adatom over a second-layer C, which may not be the measured centre, were 2.01 eV too high (62%). Against 46 measured levels of main-group defects in bulk crystals, placed in the middle of such stacks' channels, HSE06 gave a value for 43, and was 0.13 eV off on average (7% of the gap). That missed our marks, but beat predicting no change between like cases. Against 24 measured levels of transition metals placed likewise, HSE06 was 0.18 eV off on average (13% of the gap). That passed our check. Against 9 measured levels in insulators, which are less surely assigned, HSE06 gave a value for 7, and was 0.54 eV off on average (8% of the insulator's calculated gap), mostly too low. That missed our marks, but beat predicting no change between like cases. Against 36 measured valence offsets at insulators, HSE06 was 0.73 eV off on average (36% of their size), mostly too low. That missed our marks, but beat predicting no change between like cases. HSE06's isotropic hyperfine couplings were a median of 22% from 9 measured ones. That missed our marks, but beat predicting no change between like cases."], "members": [{"member": "at a depth of 1.1 Å (O160, which was bonded to two Hf)", "note": "In HSE06 these two charges are never the lowest together. In HSE06's charge +3 the passivant has left the vacancy's neighbours, and bonds only to O99. The vacancy has itself moved or spread, so that charge's energies and levels include a rearrangement, which the bare defect's may lack. In HSE06's charge +2 the passivant has left the vacancy's neighbours, and bonds only to S2. The stack's own S2 lies within 1.2 Å of the vacant site, so that charge's energies and levels aren't those of an open vacancy. In HSE06's charge 0 the passivant has left the vacancy's neighbours, and bonds only to S2. The stack's own S2 lies within 1.2 Å of the vacant site, so that charge's energies and levels aren't those of an open vacancy. Bare: In HSE06's charge +2 every held start rebonded, so that the defect left the site at which it was made, or spread into the glass. A level to a charge that stayed includes that rearrangement, which needn't be undone when the carrier returns. Bare: In HSE06's charge 0 a neighbouring S has moved into the vacant site and left its own, which makes another defect. So a level between such a charge and another joins two different defects. Bare: In HSE06's charge 0 the whole sheet has slid along the film, as only so small a cell allows. That is in its energy. With the passivant: In HSE06 these atoms have left their sites in the clean stack, by up to 3.4 Å: in charge +3, O95; in charge +2 and 0, S2; in charge −1, −2 and −3, H199 and S2. The energies and levels of such a charge include that rearrangement. With the passivant: In HSE06's charge +2, 0, −1, −2 and −3 the whole sheet has slid along the film, as only so small a cell allows. That is in its energy.", "HSE06": 6.35, "HISS": 6.6, "TASK": 5.84, "r²SCAN": 5.39}, {"member": "at a depth of 3.1 Å (O166, which was bonded to three Hf)", "note": "In HSE06 these two charges are never the lowest together. In HSE06's charge +3 the passivant has left the vacancy's neighbours, and bonds only to O95. The vacancy has itself moved or spread, so that charge's energies and levels include a rearrangement, which the bare defect's may lack. In HSE06's charge +2 the passivant has left the vacancy's neighbours, and bonds only to O99. That charge's energies and levels are those of the open vacancy with the passivant beside it. With the passivant: In r²SCAN charge +3 lies 0.69 eV lower, by its relaxation alone, once the defect has moved to a site nearby, which isn't counted here. With the passivant: In HSE06 these atoms have left their sites in the clean stack, by up to 1.8 Å: in charge +3, O129. The energies and levels of such a charge include that rearrangement.", "HISS": 2.23, "TASK": 2.09, "r²SCAN": 1.8}]}, {"quantity": "the level +3/+1 with the passivant, in eV over the valence edge of monolayer MoS₂", "methods_and_checks": ["Plane-wave PAW DFT, with waves that fade out about a cutoff of 510 eV and end at 561, the one k-point (¼, ¼, ¼) and 0.01 eV of Gaussian smearing. The meta-GGA r²SCAN and the screened hybrid HSE06 each relaxed all the atoms, at a fixed lattice. In this stack r²SCAN has rVV10 and HSE06 has D3(BJ), and the others have no dispersion. In the model that corrects for periodic images, the sheet has its bulk crystal's permittivities over one layer's spacing, and a further 0.6 Å of vacuum, with smoothed edges, parts it from the insulator on each side. That width was fitted to the far atoms' potentials in 58 charged states of such stacks with glasses, and in five with h-BN. The learned potential PET-MAD proposed the forms. Each defect is in its lowest held charge, and a group such as OH is whole unless a note says otherwise. A layer's band edges are calculated apart, in the same functional on a k-mesh, and lined up by the potential at its inner atoms. They are the bulk material's, and lack a thin layer's confinement, though a monolayer's are those of the lone sheet. A crystal's have r²SCAN's shift from spin–orbit coupling, which nothing else has, and a glass's lie in the tails of its bands. Against 10 measured activation energies of H₂'s reaction with dangling bonds and of the H's loss, with zero-point terms, HSE06 was 0.35 eV off on average (16% of their size). That missed our marks, but beat predicting no change between like cases. The others' mean misses were: HISS 0.36 eV (17%), r²SCAN 0.39 eV (18%). At the Si and Ge of a channel, its barriers counted from H₂ in the gas were on average 0.33 eV too low (21%), and its energies to free an H atom 0.48 eV too high (18%). Some of the measured barriers count from H₂ dissolved in the oxide, which could move that first error by 0.1 eV (6%) either way. Those are all in Si, SiGe, SiC or SiO₂, and no other material's, passivant's or step's energy was checked. r²SCAN's anharmonic X–H stretches were on average 2.6% from 12 measured ones, some of them on free surfaces. That failed our check, as it did no better between like cases than predicting no change. Against 10 measured levels of dangling bonds at Si and SiC under SiO₂, HSE06 was 0.58 eV off on average (28% of the gap). That failed our check, as it did no better between like cases than predicting no change. On Si its +1/0 levels were on average 0.31 eV too low (28%), and its 0/−1 levels 0.13 eV too high (12%). On SiC those of a C adatom over a second-layer C, which may not be the measured centre, were 2.01 eV too high (62%). Against 46 measured levels of main-group defects in bulk crystals, placed in the middle of such stacks' channels, HSE06 gave a value for 43, and was 0.13 eV off on average (7% of the gap). That missed our marks, but beat predicting no change between like cases. Against 24 measured levels of transition metals placed likewise, HSE06 was 0.18 eV off on average (13% of the gap). That passed our check. Against 9 measured levels in insulators, which are less surely assigned, HSE06 gave a value for 7, and was 0.54 eV off on average (8% of the insulator's calculated gap), mostly too low. That missed our marks, but beat predicting no change between like cases. Against 36 measured valence offsets at insulators, HSE06 was 0.73 eV off on average (36% of their size), mostly too low. That missed our marks, but beat predicting no change between like cases. HSE06's isotropic hyperfine couplings were a median of 22% from 9 measured ones. That missed our marks, but beat predicting no change between like cases."], "members": [{"member": "at a depth of 1.1 Å (O160, which was bonded to two Hf)", "note": "In HSE06's charge +3 the passivant has left the vacancy's neighbours, and bonds only to O99. The vacancy has itself moved or spread, so that charge's energies and levels include a rearrangement, which the bare defect's may lack. In HSE06's charge +2 the passivant has left the vacancy's neighbours, and bonds only to S2. The stack's own S2 lies within 1.2 Å of the vacant site, so that charge's energies and levels aren't those of an open vacancy. In HSE06's charge 0 the passivant has left the vacancy's neighbours, and bonds only to S2. The stack's own S2 lies within 1.2 Å of the vacant site, so that charge's energies and levels aren't those of an open vacancy. Bare: In HSE06's charge +2 every held start rebonded, so that the defect left the site at which it was made, or spread into the glass. A level to a charge that stayed includes that rearrangement, which needn't be undone when the carrier returns. Bare: In HSE06's charge 0 a neighbouring S has moved into the vacant site and left its own, which makes another defect. So a level between such a charge and another joins two different defects. Bare: In HSE06's charge 0 the whole sheet has slid along the film, as only so small a cell allows. That is in its energy. With the passivant: In HSE06 these atoms have left their sites in the clean stack, by up to 3.4 Å: in charge +3, O95; in charge +2 and 0, S2; in charge −1, −2 and −3, H199 and S2. The energies and levels of such a charge include that rearrangement. With the passivant: In HSE06's charge +2, 0, −1, −2 and −3 the whole sheet has slid along the film, as only so small a cell allows. That is in its energy.", "HSE06": 2.37, "HISS": 2.51, "TASK": 2.3, "r²SCAN": 1.96}, {"member": "at a depth of 2.1 Å (O124, which was bonded to three Hf)", "note": "In HSE06's charge +3 the passivant has left the vacancy's neighbours, and bonds only to O160. That charge's energies and levels are those of the open vacancy with the passivant beside it. Bare: In charge +2 the atoms ended in different forms in HSE06 and r²SCAN, so part of their difference is one of structure. With the passivant: In HSE06's charge +3 the stack has rebonded well beyond the defect, and an atom over 5 Å away has moved by over 1 Å. Its energy and levels include that rearrangement."}, {"member": "at a depth of 3.1 Å (O166, which was bonded to three Hf)", "note": "In HSE06's charge +3 the passivant has left the vacancy's neighbours, and bonds only to O95. The vacancy has itself moved or spread, so that charge's energies and levels include a rearrangement, which the bare defect's may lack. In HSE06's charge +2 the passivant has left the vacancy's neighbours, and bonds only to O99. That charge's energies and levels are those of the open vacancy with the passivant beside it. With the passivant: In r²SCAN charge +3 lies 0.69 eV lower, by its relaxation alone, once the defect has moved to a site nearby, which isn't counted here. With the passivant: In HSE06 these atoms have left their sites in the clean stack, by up to 1.8 Å: in charge +3, O129. The energies and levels of such a charge include that rearrangement.", "HSE06": 1.71, "HISS": 1.82, "TASK": 1.45, "r²SCAN": 1.32}, {"member": "at a depth of 6.1 Å (O159, which was bonded to three Hf)", "note": "In HSE06's charge +3 the passivant has left the vacancy's neighbours, and bonds only to O95. The vacancy has itself moved or spread, so that charge's energies and levels include a rearrangement, which the bare defect's may lack. Bare: In charge +2 the atoms ended in different forms in HSE06 and r²SCAN, so part of their difference is one of structure. Bare: In HSE06's charge +2 the stack has rebonded well beyond the defect, and an atom over 5 Å away has moved by over 1 Å. Its energy and levels include that rearrangement. With the passivant: In r²SCAN charge +3 lies 0.58 eV lower, by its relaxation alone, once the defect has moved to a site nearby, which isn't counted here. With the passivant: In HSE06 these atoms have left their sites in the clean stack, by up to 1.9 Å: in charge +3, O168. The energies and levels of such a charge include that rearrangement.", "HSE06": 1.98, "HISS": 2.08, "TASK": 1.91}]}, {"quantity": "the level +2/+1 with the passivant, in eV over the valence edge of monolayer MoS₂", "methods_and_checks": ["Plane-wave PAW DFT, with waves that fade out about a cutoff of 510 eV and end at 561, the one k-point (¼, ¼, ¼) and 0.01 eV of Gaussian smearing. The meta-GGA r²SCAN and the screened hybrid HSE06 each relaxed all the atoms, at a fixed lattice. In this stack r²SCAN has rVV10 and HSE06 has D3(BJ), and the others have no dispersion. In the model that corrects for periodic images, the sheet has its bulk crystal's permittivities over one layer's spacing, and a further 0.6 Å of vacuum, with smoothed edges, parts it from the insulator on each side. That width was fitted to the far atoms' potentials in 58 charged states of such stacks with glasses, and in five with h-BN. The learned potential PET-MAD proposed the forms. Each defect is in its lowest held charge, and a group such as OH is whole unless a note says otherwise. A layer's band edges are calculated apart, in the same functional on a k-mesh, and lined up by the potential at its inner atoms. They are the bulk material's, and lack a thin layer's confinement, though a monolayer's are those of the lone sheet. A crystal's have r²SCAN's shift from spin–orbit coupling, which nothing else has, and a glass's lie in the tails of its bands. Against 10 measured activation energies of H₂'s reaction with dangling bonds and of the H's loss, with zero-point terms, HSE06 was 0.35 eV off on average (16% of their size). That missed our marks, but beat predicting no change between like cases. The others' mean misses were: HISS 0.36 eV (17%), r²SCAN 0.39 eV (18%). At the Si and Ge of a channel, its barriers counted from H₂ in the gas were on average 0.33 eV too low (21%), and its energies to free an H atom 0.48 eV too high (18%). Some of the measured barriers count from H₂ dissolved in the oxide, which could move that first error by 0.1 eV (6%) either way. Those are all in Si, SiGe, SiC or SiO₂, and no other material's, passivant's or step's energy was checked. r²SCAN's anharmonic X–H stretches were on average 2.6% from 12 measured ones, some of them on free surfaces. That failed our check, as it did no better between like cases than predicting no change. Against 10 measured levels of dangling bonds at Si and SiC under SiO₂, HSE06 was 0.58 eV off on average (28% of the gap). That failed our check, as it did no better between like cases than predicting no change. On Si its +1/0 levels were on average 0.31 eV too low (28%), and its 0/−1 levels 0.13 eV too high (12%). On SiC those of a C adatom over a second-layer C, which may not be the measured centre, were 2.01 eV too high (62%). Against 46 measured levels of main-group defects in bulk crystals, placed in the middle of such stacks' channels, HSE06 gave a value for 43, and was 0.13 eV off on average (7% of the gap). That missed our marks, but beat predicting no change between like cases. Against 24 measured levels of transition metals placed likewise, HSE06 was 0.18 eV off on average (13% of the gap). That passed our check. Against 9 measured levels in insulators, which are less surely assigned, HSE06 gave a value for 7, and was 0.54 eV off on average (8% of the insulator's calculated gap), mostly too low. That missed our marks, but beat predicting no change between like cases. Against 36 measured valence offsets at insulators, HSE06 was 0.73 eV off on average (36% of their size), mostly too low. That missed our marks, but beat predicting no change between like cases. HSE06's isotropic hyperfine couplings were a median of 22% from 9 measured ones. That missed our marks, but beat predicting no change between like cases."], "members": [{"member": "at a depth of 1.1 Å (O160, which was bonded to two Hf)", "note": "In HSE06 these two charges are never the lowest together. In HSE06's charge +3 the passivant has left the vacancy's neighbours, and bonds only to O99. The vacancy has itself moved or spread, so that charge's energies and levels include a rearrangement, which the bare defect's may lack. In HSE06's charge +2 the passivant has left the vacancy's neighbours, and bonds only to S2. The stack's own S2 lies within 1.2 Å of the vacant site, so that charge's energies and levels aren't those of an open vacancy. In HSE06's charge 0 the passivant has left the vacancy's neighbours, and bonds only to S2. The stack's own S2 lies within 1.2 Å of the vacant site, so that charge's energies and levels aren't those of an open vacancy. Bare: In HSE06's charge +2 every held start rebonded, so that the defect left the site at which it was made, or spread into the glass. A level to a charge that stayed includes that rearrangement, which needn't be undone when the carrier returns. Bare: In HSE06's charge 0 a neighbouring S has moved into the vacant site and left its own, which makes another defect. So a level between such a charge and another joins two different defects. Bare: In HSE06's charge 0 the whole sheet has slid along the film, as only so small a cell allows. That is in its energy. With the passivant: In HSE06 these atoms have left their sites in the clean stack, by up to 3.4 Å: in charge +3, O95; in charge +2 and 0, S2; in charge −1, −2 and −3, H199 and S2. The energies and levels of such a charge include that rearrangement. With the passivant: In HSE06's charge +2, 0, −1, −2 and −3 the whole sheet has slid along the film, as only so small a cell allows. That is in its energy."}, {"member": "at a depth of 3.1 Å (O166, which was bonded to three Hf)", "note": "In HSE06 these two charges are never the lowest together. In HSE06's charge +3 the passivant has left the vacancy's neighbours, and bonds only to O95. The vacancy has itself moved or spread, so that charge's energies and levels include a rearrangement, which the bare defect's may lack. In HSE06's charge +2 the passivant has left the vacancy's neighbours, and bonds only to O99. That charge's energies and levels are those of the open vacancy with the passivant beside it. With the passivant: In r²SCAN charge +3 lies 0.69 eV lower, by its relaxation alone, once the defect has moved to a site nearby, which isn't counted here. With the passivant: In HSE06 these atoms have left their sites in the clean stack, by up to 1.8 Å: in charge +3, O129. The energies and levels of such a charge include that rearrangement.", "HSE06": 1.28, "HISS": 1.41, "TASK": 0.8, "r²SCAN": 0.83}]}]}